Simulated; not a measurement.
{"formula": "Tb2Ti2O5S2", "space_group": "I4/mmm", "property": "point defect", "of": {"defect": "Ti vacancy"}, "method": {"name": "r²SCAN supercell at one k-point, searched from several starting structures in PBEsol, corrected for its size, and set against HSE06's band edges", "program": "VASP 6.6.1, with our DFT code for the band edges and the permittivity, and pydefect 0.10.1 for the correction", "known_error": "This sort of defect wasn't checked systematically, but donors' levels deeper than 0.1 eV were 0.4 eV from measured ones on average, and anion vacancies' 0.6 eV, and localised holes were up to 0.8 eV too deep; formation energies were 0.5 eV off for Schottky and Frenkel pairs, nearly all in halides, and a like calculation of neutral oxygen vacancies was 0.8 eV off."}, "notes": ["Charges from +2 to −4 were calculated, in a supercell of 99 atoms whose images lie 11.3 Å apart. There, at one mean-value k-point, away from Γ, VASP relaxed 35 defect structures with PBEsol, and then, with r²SCAN, the best at each charge that the defect held. A relaxation stops, often at its first step in the second functional, once it is predicted to gain under 4 meV more in the first or 8 meV in the second, and that gain is counted. One that runs out of steps may have up to 50 meV left. The size correction (after Kumagai and Oba) uses a static permittivity of 24 to 42 by axis.", "Aligned by the mean electrostatic potential, HSE06's valence-band top lies 0.34 eV below r²SCAN's, and its conduction-band bottom 0.47 eV above r²SCAN's, whose gap is 1.08 eV with the supercell's settings. The 4f electrons of Tb are held in the core, so any band edge, level or trapping that they would bring is left out. Unless it is said below, a deep level stays put while those edges move, so its depth changes by that edge's shift.", "The competing phases have Tb only as trivalent, so a real phase with another valence could raise the defect's least cost.", "At a charge of −2 or above, the vacancy's holes can bond the anions around it in many ways. So further starting structures brought those anions together, or moved one towards the empty site. The most promising new structures, if any, were also relaxed in r²SCAN, and count where it finds them clearly lower. A still lower one isn't ruled out. A real Tb ion may take a hole itself, and turn tetravalent, so a state or level that has holes on other atoms may not be real.", "O₂ is taken as no richer than at 1000 K and 1 bar, and all else is at 0 K.", "Only the nearest neighbours are listed, so longer bonds may be left out.", "The remaining notes are on the crystal's structure and ground state.", "Tb is calculated as trivalent, with its 4f electrons held in the core, so their moment and levels are left out. Its PAW file is pslibrary's, regenerated with an added f projector that was set by agreement with VASP.", "Tb's filled 4f level can really lie above the anions' bands, and narrow the gap greatly."], "caution": "Some of these results are doubtful; see the notes after them.", "structure": {"cell": {"a": 3.778, "c": 22.951}, "sites": [["Tb", "4e", 0, 0, 0.3339], ["Ti", "4e", 0, 0, 0.0783], ["O", "2a", 0, 0, 0], ["O", "8g", 0, 0.5, 0.099], ["S", "4e", 0, 0, 0.2046]], "relaxed_in": "r²SCAN", "starting_structure": "a measured one from the Crystallography Open Database"}, "values": {"host_band_gap_eV": 1.89, "stable_charges": null, "transition_levels": [{"charges": "-2/-3", "above_valence_band_eV": null, "below_conduction_band_eV": null}, {"charges": "-3/-4", "above_valence_band_eV": 0.46, "below_conduction_band_eV": 1.44, "kind": "hole localised at the defect"}], "formation_energy_with_fermi_level_at_valence_band_top_eV": {"+2": 5.47, "-2": null, "-3": 7.55, "-4": 8.01}, "formation_energy_with_fermi_level_in_mid_gap_eV": 4.22, "growth_for_these_energies": {"favours_the_defect": "most", "chemical_potentials_from_elements_at_0_K_eV": {"Ti": -5.08}, "in_equilibrium_with": ["elemental S", "solid Tb₂O₂S from the Materials Project", "solid Tb₂Ti₂O₇ from the Materials Project"]}, "opposite_growth": {"chemical_potentials_from_elements_at_0_K_eV": {"Ti": -1.58}, "in_equilibrium_with": ["solid Tb₂O₂S from the Materials Project", "solid Ti₃S₄ (structure by analogy)", "solid Tb₃Ti₄O₁₂ (structure by analogy)"], "adds_to_formation_energy_eV": 3.5}, "unpaired_electrons": {"-3": 1, "-4": 0}}, "ground_state": {"method": "r²SCAN", "program": "our DFT code", "energy_above_hull_meV_per_atom": 0, "magnetic_order_without_4f_moments": "none"}, "notes_on_the_results": {"notes": ["At the level (−3/−4) the hole is localised on a pair of S that were 3.34 Å apart. Its energy is taken from the orbital that it empties, in the distorted cell with that orbital filled, since r²SCAN would spread it out, and moves with the valence-band top from r²SCAN to HSE06. In our tests holes that spread this far over their neighbours came out 0.2 to 0.3 eV too deep in a cell of the usual size.", "At a charge of −4, its 5 nearest O (at first 1.80 to 1.95 Å away) move about 0.15 Å outwards. At a charge of +2, one O atom nearby moves 2.4 Å, and then has 1 S at 1.58 Å, and 5 atoms have between them formed 1 O–S bond of 1.58 Å and 2 S–S bonds of 2.09 to 2.23 Å. At a charge of −3 the defect has the localised hole. It is shared by two S, which close from 3.34 to 3.00 Å and hold 33% and 20% of its orbital.", "At a charge of 0 it or the atoms near it can rearrange, but the best such structure that was found misses being stable by 0.05 eV where it comes nearest: one O atom nearby moves 1.8 Å, and then has 1 S at 1.66 Å, and 4 atoms have between them formed 1 O–S bond of 1.66 Å and 1 S–S bond of 2.12 Å.", "The following capture's numbers are only for information, and aren't settled, since the carrier is loosely trapped, and in GaN such a one's emission came out 0.8 eV too low. At a charge of −3 the defect can capture an electron from the conduction-band bottom, which frees 1.44 eV. The atoms then move, by 2.9 amu^½ Å in mass-weighted distance, and give 0.67 eV to phonons, so the emission peaks at 0.77 eV. Of that relaxation, 0.23 eV is the correction for the cell's size, mostly for the ions' polarisation beyond it. The motion and its forces are only those within the cell. By the forces that set off that motion, the phonons' mean energy is 38 meV, and so the Huang–Rhys factor is 18. That makes the band 0.38 eV wide at half its height in the cold, and 0.47 eV at 300 K. The two states' parabolas cross 0.22 eV up, which is the classical barrier to capture without light. Any error in HSE06's gap passes into these energies.", "These further numbers aren't settled. A state at a charge of +1 isn't counted, since this method can't put a further, loosely held hole on the same footing as the trapped first one. If it is counted, then by r²SCAN's own states, at +2, +1, 0, −2 and −4, without the trapped one, (+2/−4) lies 0.42 eV above the valence-band top, and the metastable (+2/+1) lies 0.75 eV above the valence-band top. A carrier in a wide orbital is counted from its band edge there, and moves with it from r²SCAN to HSE06. The energy of so spread a hole depends on the cell. At its one k-point, the perfect crystal's highest filled level lies 0.13 eV below the valence-band top.", "With the Fermi level at the valence-band top, Tb on Ti's site and a distant vacancy of Tb together cost 1.1 eV less, so there this vacancy may turn into such a pair. Whether a charge more positive than −2 is stable isn't known, since that turns on an energy that this method can't give.", "These numbers aren't settled, and are only for information. The charges that came out stable are +2, −3 and −4. With the Fermi level at the valence-band top, the formation energy came out at 6.36 eV at a charge of 0 and 7.47 eV or less at −2. A bound isn't a run's energy, but that of the next charge with a weakly bound carrier added. Counted from the valence-band top, the runs put the level (+2/−3) at 0.42 eV.", "The remaining notes are on the crystal's structure and ground state.", "At its size, the gap in r²SCAN is typically 20 to 40% too narrow, by our tests, and can be under half the real one."]}, "run_times": {"this_property": ["Our DFT code, r²SCAN single point (11 atoms, 72 k-points): 11 s on 4 vCPUs (AMD EPYC).", "Our DFT code, HSE06 single point with band energies (11 atoms, 147 k-points, bands at 1 k-point): 84 s on 16 vCPUs (AMD EPYC).", "Our DFT code, r²SCAN single point with band energies (11 atoms, 144 k-points, bands at 4 k-points): 11 s on 4 vCPUs (AMD EPYC).", "Our DFT code, r²SCAN DFPT Γ-point phonons, permittivity and Born charges with their ground state (11 atoms, 128 k-points, 512-point k-mesh for the field's response in a reduced basis, 1,536-point k-mesh for the sum of the electric susceptibility): 8.1 min on 16 vCPUs (AMD EPYC).", "pydefect, finite-size charge corrections, 35 runs: 2 to 4 s each on 4 vCPUs, summing to 95 s.", "Its runs, timed or not, include those on the perfect crystal, and any on an element, but not those behind its hull of competing phases."]}}